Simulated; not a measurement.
{"formula": "Pd5Cu2In", "space_group": "I4/mmm", "property": "orbital make-up of the electronic states", "method": {"name": "r²SCAN, with Löwdin's projections of the states", "program": "our DFT code", "known_error": "In our tests on 61 crystals, our DFT code and VASP agreed within 0.05 eV on a centre and 1 point on a share nine times in ten, but another choice of orbitals often changes a share by 10 to 60% of itself, and typically moves a centre by 0.1 eV, or by 0.3 for an early metal's d and 0.7 for a metal's p."}, "notes": ["Our DFT code projects the states on free atoms' orbitals, made orthogonal by Löwdin's method, and our own script averages over energy, so counts and shares are approximate.", "A shell's centre is the mean energy of the middle 80% of its filled states, over all its element's atoms, and its marks are the means around their 10% and 90% points. Its count includes its share of the bonds, so a formally empty shell has one too.", "Energies are from the Fermi level, and states are counted down to −12 eV, or −17 for In 5s and In 5p. A shell may have gaps between its marks, so its centre is a mean and needn't be a level. Weight in a distant band can pull a mark far out, and the centre too.", "Densities of states are of both spins, and are converged to about 5%, except beside narrow peaks and in dips. Those at the Fermi level are averaged over about 0.1 eV, so beside a steep edge they take in its tail.", "The rest of the states lies in shells that aren't named, such as most elements' outer s, or in no orbital, as between the atoms. Most metals' empty p shells aren't projected on, so their neighbours' counts and shares take in part of that weight.", "These states are calculated without spin–orbit coupling, which would split In 5p."], "structure": {"cell": {"a": 5.732, "c": 7.159}, "sites": [["Pd", "2a", 0, 0, 0], ["Pd", "8f", 0.25, 0.25, 0.25], ["Cu", "4c", 0, 0.5, 0], ["In", "2b", 0, 0, 0.5]], "relaxed_in": "r²SCAN", "starting_structure": "a calculated one from the Alexandria database"}, "values": {"filled_shells": {"Pd 4d": {"electrons_per_atom": 9.4, "centre_eV": -2.62, "lower_mark_eV": -4.5, "upper_mark_eV": -0.8}, "Cu 3d": {"electrons_per_atom": 9.8, "centre_eV": -2.17, "lower_mark_eV": -3.7, "upper_mark_eV": -1.0}, "In 5s": {"electrons_per_atom": 1.1, "centre_eV": -6.37, "lower_mark_eV": -8.1, "upper_mark_eV": -1.0}, "In 5p": {"electrons_per_atom": 2.1, "centre_eV": -3.87, "lower_mark_eV": -5.6, "upper_mark_eV": -1.0}}, "states_at_the_fermi_level_per_eV_per_atom": 0.54, "mean_states_per_eV_per_atom_in_ranges_from_the_fermi_level": {"−1.5 to 0 eV": 1.44, "−0.3 to 0 eV": 0.65, "0 to 0.3 eV": 0.39, "0 to 1.5 eV": 0.29}, "shares_at_the_fermi_level_percent": {"Pd 4d": 66, "Cu 3d": 8, "In 5p": 7, "In 5s": 2, "the rest": 16}, "states_at_the_fermi_level_per_eV_per_atom_of_its_element": {"Pd 4d": 0.57, "Cu 3d": 0.18, "In 5s": 0.1, "In 5p": 0.28}}, "ground_state": {"method": "r²SCAN", "program": "our DFT code", "energy_above_hull_meV_per_atom": 59, "magnetic_order": "none"}, "notes_on_the_results": {"notes": ["Within 1.5 eV of the Fermi level the density of states, per eV and atom and averaged over about 0.1 eV, is highest (2.31) at −0.80 eV. Within 1.5 eV of the Fermi level it is lowest (0.21) at +1.10 eV."]}, "run_times": {"this_property": ["Our DFT code, r²SCAN single point with density of states (8 atoms, 9×9×9 k-mesh, 16×16×16 k-mesh for the density of states): 37 s on 16 vCPUs (Intel Xeon)."]}}